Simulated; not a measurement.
{"formula": "Ti2Co2Pt", "space_group": "P4/mbm", "property": "magnetic moments under pressure", "method": {"name": "r²SCAN, from cells of slightly less and more volume with the shape and atoms relaxed, at 0 K", "program": "dft", "known_error": "In our tests of r²SCAN on three strongly magnetic metals, the net moment's fall with pressure was within 12% of the measured one in two of them, but three times too small in YFe₂, and in 29 crystals whose d ln m/d ln V was 1 or more, another meta-GGA found no magnetic order in half, and typically differed by a factor of two in the rest."}, "notes": ["The values leave out spin–orbit coupling.", "The remaining notes are on the crystal's structure and ground state.", "r²SCAN puts the magnetic metals Cr, Fe and Co too low in energy beside many of their compounds, so one that has been made can seem unstable, most of all where that element is among its competing phases.", "r²SCAN can give a metal moments that are too large, or that the real one lacks, and can choose the wrong order."], "values": {"log_moment_slope_with_log_volume": 2.17, "hydrostatic_bulk_modulus_GPa": 188}, "structure": {"cell": {"a": 6.752, "c": 2.948}, "sites": [["Ti", "4g", 0.1801, 0.6801, 0], ["Co", "4h", 0.3793, 0.8793, 0.5], ["Pt", "2b", 0, 0, 0.5]], "relaxed_in": "r²SCAN", "starting_structure": "a calculated one from the Alexandria database"}, "ground_state": {"method": "r²SCAN", "program": "dft", "energy_above_hull_meV_per_atom": 77, "magnetic_order": "antiferromagnetic"}, "notes_on_the_results": {"notes": ["With 2% less and more volume (steps of 0.02 in ln V), and the shape and atoms relaxed, in the same magnetic order, the pressure changes by +3.94 and −3.59 GPa, which is a bulk modulus of 188 GPa. Each 1% of volume changes a by 0.30% and c by 0.41%.", "The integral of the spin density's size, which is 0.56 μB per atom, changes by −4.35% when squeezed and by +4.31% when stretched, so d ln m/d ln V is 2.17."]}, "run_times": {"this_property": ["r²SCAN relaxation in a fixed cell, 5 runs (10 atoms, 648 k-points, spin-polarised): from 17 s (2 steps) to 53 s (3 steps) on 16 vCPUs, summing to 2.7 min."]}}